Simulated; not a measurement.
{"series": "He in elemental metals, at vacancies", "what_changes": "the host", "about": "These values are gathered from the members' own records, and the series may have further members that aren't given here. A pair of members is compared in the methods that have both. The methods disagree on it if two put it in opposite orders, each by more than any stated margin, and it's otherwise too close to tell if one is within that margin. Signs are counted likewise. A percentage is null where the mean size is within the margin. Agreement between methods doesn't show that they're right.", "quantities": [{"quantity": "the static solution energy from the guest's element, with the removed atom going to its own pure element, in eV", "methods_and_checks": [{"for": ["Al", "Ti", "Cu", "Mo", "Rh", "Pd", "Ta", "β-Ta", "W", "β-W", "Ir", "Pt"], "about": "The guest's element is taken as He gas. Calculated in VASP, in an ideal crystal, at r²SCAN's structures, which began from learned potentials' searches. The other methods are single points. A check against measurements of helium in metals had too few cases for a verdict."}, {"for": ["Co", "fcc Co", "Ni"], "about": "The guest's element is taken as He gas. Calculated in VASP, in an ideal crystal, at RPBE's structures, which began from learned potentials' searches. The other methods are single points. A check against measurements of helium in metals had too few cases for a verdict."}], "members": [{"member": "Al", "note": "Its own record lists a doubt.", "r²SCAN": 1.92, "r²SCAN+rVV10": 1.93, "PBEsol": 1.71, "RPBE": 1.72}, {"member": "Ti", "r²SCAN": 3.91, "r²SCAN+rVV10": 3.97, "PBEsol": 3.69, "RPBE": 3.72}, {"member": "Co", "RPBE": 4.02, "r²SCAN": 4.1, "PBEsol": 4.28}, {"member": "fcc Co", "RPBE": 3.8, "r²SCAN": 3.79, "PBEsol": 4.03}, {"member": "Ni", "RPBE": 3.29, "r²SCAN": 3.48, "PBEsol": 3.47}, {"member": "Cu", "r²SCAN": 2.73, "r²SCAN+rVV10": 2.83, "PBEsol": 2.79, "RPBE": 2.53}, {"member": "Mo", "r²SCAN": 4.8, "r²SCAN+rVV10": 4.9, "PBEsol": 4.59, "RPBE": 4.56}, {"member": "Rh", "r²SCAN": 3.34, "r²SCAN+rVV10": 3.5, "PBEsol": 3.66, "RPBE": 3.36}, {"member": "Pd", "note": "Its own record lists a doubt.", "r²SCAN": 2.27, "r²SCAN+rVV10": 2.4, "PBEsol": 2.55, "RPBE": 2.19}, {"member": "Ta", "r²SCAN": 4.95, "r²SCAN+rVV10": 5.05, "PBEsol": 4.92, "RPBE": 4.75}, {"member": "β-Ta", "note": "Ta has 5 kinds of site, and its lowest vacancy found is on the Wyckoff site 8i with or without the guest.", "r²SCAN": 4.88, "r²SCAN+rVV10": 4.95, "PBEsol": 4.66, "RPBE": 4.79}, {"member": "W", "r²SCAN": 5.22, "r²SCAN+rVV10": 5.32, "PBEsol": 4.93, "RPBE": 4.95}, {"member": "β-W", "note": "W has 2 kinds of site, and its lowest vacancy found is on the Wyckoff site 6c with or without the guest.", "r²SCAN": 5.56, "r²SCAN+rVV10": 5.66, "PBEsol": 5.47, "RPBE": 5.4}, {"member": "Ir", "r²SCAN": 3.2, "r²SCAN+rVV10": 3.32, "PBEsol": 3.34, "RPBE": 3.17}, {"member": "Pt", "note": "Its own record lists a doubt.", "r²SCAN": 1.81, "r²SCAN+rVV10": 1.92, "PBEsol": 2.05, "RPBE": 1.91}], "agreement": {"margin": 0.03, "all methods": {"on_each_member's_sign": {"agree": 15, "disagree": 0}, "on_each_pair's_order": {"agree": 99, "disagree": 4, "too_close_to_tell": 2}}, "PBEsol against r²SCAN": {"on_each_member's_sign": {"agree": 15, "disagree": 0}, "on_each_pair's_order": {"agree": 100, "disagree": 3, "too_close_to_tell": 2}, "mean_difference": 0.012, "mean_absolute_difference_as_percent_of_the_mean_size": 4.9, "mean_absolute_difference_in_changes_between_members_as_percent_of_their_mean_size": 17.5}, "RPBE against r²SCAN": {"on_each_member's_sign": {"agree": 15, "disagree": 0}, "on_each_pair's_order": {"agree": 101, "disagree": 4}, "mean_difference": -0.12, "mean_absolute_difference_as_percent_of_the_mean_size": 3.7, "mean_absolute_difference_in_changes_between_members_as_percent_of_their_mean_size": 8.8}, "r²SCAN+rVV10 against r²SCAN": {"on_each_member's_sign": {"agree": 12, "disagree": 0}, "on_each_pair's_order": {"agree": 65, "disagree": 0, "too_close_to_tell": 1}, "mean_difference": 0.0967, "mean_absolute_difference_as_percent_of_the_mean_size": 2.6, "mean_absolute_difference_in_changes_between_members_as_percent_of_their_mean_size": 2.5}}}, {"quantity": "the static binding energy of an interstitial guest to the vacancy, positive where they attract, in eV", "methods_and_checks": [{"for": ["Al", "Ti", "Cu", "Mo", "Rh", "Pd", "Ta", "β-Ta", "W", "β-W", "Ir", "Pt"], "about": "Calculated in VASP, in an ideal crystal, at r²SCAN's structures, which began from learned potentials' searches. The other methods are single points. A check against measurements of helium in metals had too few cases for a verdict."}, {"for": ["Co", "fcc Co", "Ni"], "about": "Calculated in VASP, in an ideal crystal, at RPBE's structures, which began from learned potentials' searches. The other methods are single points. A check against measurements of helium in metals had too few cases for a verdict."}], "members": [{"member": "Al", "note": "Its own record lists a doubt.", "r²SCAN": 2.7, "r²SCAN+rVV10": 2.71, "PBEsol": 2.4, "RPBE": 2.48}, {"member": "Ti", "r²SCAN": 1.28, "r²SCAN+rVV10": 1.29, "PBEsol": 1.22, "RPBE": 1.32}, {"member": "Co", "RPBE": 2.5, "r²SCAN": 2.33, "PBEsol": 2.51}, {"member": "fcc Co", "RPBE": 2.46, "r²SCAN": 2.96, "PBEsol": 2.48}, {"member": "Ni", "RPBE": 2.72, "r²SCAN": 2.79, "PBEsol": 2.72}, {"member": "Cu", "r²SCAN": 2.59, "r²SCAN+rVV10": 2.69, "PBEsol": 2.63, "RPBE": 2.45}, {"member": "Mo", "r²SCAN": 3.67, "r²SCAN+rVV10": 3.72, "PBEsol": 3.56, "RPBE": 3.69}, {"member": "Rh", "r²SCAN": 3.58, "r²SCAN+rVV10": 3.67, "PBEsol": 3.62, "RPBE": 3.48}, {"member": "Pd", "note": "Its own record lists a doubt.", "r²SCAN": 2.61, "r²SCAN+rVV10": 2.66, "PBEsol": 2.71, "RPBE": 2.54}, {"member": "Ta", "r²SCAN": 1.5, "r²SCAN+rVV10": 1.5, "PBEsol": 1.63, "RPBE": 1.76}, {"member": "β-Ta", "note": "Ta has 5 kinds of site, and its lowest vacancy found is on the Wyckoff site 8i with or without the guest.", "r²SCAN": 1.47, "r²SCAN+rVV10": 1.48, "PBEsol": 1.41, "RPBE": 1.54}, {"member": "W", "r²SCAN": 4.82, "r²SCAN+rVV10": 4.86, "PBEsol": 4.63, "RPBE": 4.78}, {"member": "β-W", "note": "W has 2 kinds of site, and its lowest vacancy found is on the Wyckoff site 6c with or without the guest.", "r²SCAN": 3.96, "r²SCAN+rVV10": 3.99, "PBEsol": 3.78, "RPBE": 3.93}, {"member": "Ir", "r²SCAN": 5.09, "r²SCAN+rVV10": 5.18, "PBEsol": 5.02, "RPBE": 4.9}, {"member": "Pt", "note": "Its own record lists a doubt.", "r²SCAN": 3.78, "r²SCAN+rVV10": 3.9, "PBEsol": 3.89, "RPBE": 3.62}], "agreement": {"margin": 0.03, "all methods": {"on_each_member's_sign": {"agree": 15, "disagree": 0}, "on_each_pair's_order": {"agree": 90, "disagree": 11, "too_close_to_tell": 4}}, "PBEsol against r²SCAN": {"on_each_member's_sign": {"agree": 15, "disagree": 0}, "on_each_pair's_order": {"agree": 93, "disagree": 8, "too_close_to_tell": 4}, "mean_difference": -0.0613, "mean_absolute_difference_as_percent_of_the_mean_size": 4.7, "mean_absolute_difference_in_changes_between_members_as_percent_of_their_mean_size": 14.9}, "RPBE against r²SCAN": {"on_each_member's_sign": {"agree": 15, "disagree": 0}, "on_each_pair's_order": {"agree": 93, "disagree": 6, "too_close_to_tell": 6}, "mean_difference": -0.064, "mean_absolute_difference_as_percent_of_the_mean_size": 4.6, "mean_absolute_difference_in_changes_between_members_as_percent_of_their_mean_size": 14.8}, "r²SCAN+rVV10 against r²SCAN": {"on_each_member's_sign": {"agree": 12, "disagree": 0}, "on_each_pair's_order": {"agree": 63, "disagree": 0, "too_close_to_tell": 3}, "mean_difference": 0.05, "mean_absolute_difference_as_percent_of_the_mean_size": 1.6, "mean_absolute_difference_in_changes_between_members_as_percent_of_their_mean_size": 3.2}}}]}